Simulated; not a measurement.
{"formula": "TiCoSn", "space_group": "P-4m2", "property": "relaxed structure and ground state", "method": {"name": "B3LYP", "program": "dft", "in_general": "The crystal is relaxed with density functional theory in a plane-wave PAW code, using B3LYP, a hybrid functional that was fitted to molecules, with a fifth of exact exchange, with spin. DFT starts from a learned potential's guess (PET-MAD or PET-OMat) where that lies near the starting structure, and from the starting structure too where the guess goes far. A few collinear magnetic orders are tried wherever a moment survives, and the relaxation keeps the starting symmetry unless such an order lowers it. All this is at 0 K, for perfectly ordered crystals, without zero-point energy, spin–orbit coupling, a Hubbard U or long-range dispersion forces. Here r²SCAN relaxes each crystal first and searches its magnetic orders. B3LYP then relaxes it again on a coarser k-mesh, and its energy is corrected to the usual mesh by the change that r²SCAN shows between the two. In HSE06, where we tested it, that leaves an error of about 2 meV per atom in an insulator, and up to 20 in a metal. Where both functionals give a crystal no moments and a gap of over 0.15 eV, and r²SCAN shows that the coarser mesh displaces its structure, that is corrected in the same way.", "caveats": ["In a magnetic alloy or element, B3LYP has several states of the d orbitals, and one of lower symmetry may lie below this one. In our tests in HSE06 one did in four of eight such metals, by 0.04 to 0.21 eV per atom.", "The hcp Co that was compared keeps the crystal's symmetry. In our tests in HSE06, a state of its d orbitals with lower symmetry lay up to 0.11 eV per atom below that, though still above fcc Co."]}, "notes": ["B3LYP began from r²SCAN's result, and ran on a coarser k-mesh. Its energy is corrected to the usual mesh by the change that r²SCAN shows between the two, which in a metal leaves it uncertain by 5 to 20 meV per atom.", "The hcp Co that was compared keeps the crystal's symmetry. In our tests in HSE06, a state of its d orbitals with lower symmetry lay up to 0.11 eV per atom below that, though still above fcc Co."], "values": {"volume_Å3_per_atom": 18.25, "density_g_per_cm3": 6.84, "band_gap_eV": 0.0, "magnetic_order": "ferrimagnetic", "net_spin_moment_μB_per_formula_unit": 0.91, "largest_atomic_spin_moment_μB": 1.78}, "structure": {"cell": {"a": 4.248, "c": 6.07}, "sites": [["Ti", "2g", 0, 0.5, 0.2279], ["Co", "1a", 0, 0, 0], ["Co", "1c", 0.5, 0.5, 0.5], ["Sn", "2g", 0, 0.5, 0.7453]], "relaxed_in": "B3LYP", "starting_structure": "a calculated one from the Materials Project", "before_relaxation": {"space_group": "F-43m", "cell": {"a": 5.951}, "sites": [["Ti", "4a", 0, 0, 0], ["Co", "4c", 0.25, 0.25, 0.25], ["Sn", "4b", 0.5, 0.5, 0.5]]}}, "notes_on_the_results": {"notes": ["Relaxed TiCoSn: space group P-4m2, 6 atoms in the primitive cell, 18.25 Å³ per atom, 6.84 g/cm³", "The crystal began in space group F-43m with 3 atoms in the primitive cell, and lost some of that symmetry.", "Neighbours: Ti has 4 Co (2 at 2.53 and 2 at 2.69 Å) and 6 Sn (1 at 2.93, 4 at 3.01 and 1 at 3.14 Å). Co1 has 4 Ti at 2.53 Å and 4 Sn at 2.63 Å. Co2 has 4 Sn at 2.59 Å and 4 Ti at 2.69 Å. Sn has 4 Co (2 at 2.59 and 2 at 2.63 Å) and 6 Ti (1 at 2.93, 4 at 3.01 and 1 at 3.14 Å).", "Formation energy: −0.224 eV per atom, from hcp Ti (space group P6_3/mmc), ferromagnetic fcc Co (space group Fm-3m; B3LYP puts this form 191 meV per atom lower than hcp Co) and grey Sn (space group Fd-3m).", "Magnetism: undecided, since the runs disagree on how the lowest states rank. One has opposed spins and no net moment, and the results here are for another, which is ferrimagnetic, with a net moment of 0.91 μB per formula unit (μ₀M = 0.193 T). That doubt is from r²SCAN's search. Spins are parallel out to 4.25 Å, and opposed in all of the Co1–Co2 pairs at 4.27 Å and in none of the Co1–Co1 pairs at 6.01 Å. The moments within atomic spheres, whose radii are about 0.4 of each atom's shortest bond and so grow with it, are Ti 0.35, Co2 1.78, Co1 −1.02 μB. This order is the lowest that a search in r²SCAN found from five collinear starts. In r²SCAN itself, the best order with opposed spins lies 29 meV per Co below parallel spins.", "A second start, with a U on the open shells, didn't converge in at least one of the states that were compared. So a lower state may have been missed, which can lie 0.2 eV per atom below this one. In a magnetic alloy or element, B3LYP has several states of the d orbitals, and one of lower symmetry may lie below this one. In our tests in HSE06 one did in four of eight such metals, by 0.04 to 0.21 eV per atom.", "r²SCAN had relaxed the crystal to 17.42 Å³ per atom.", "Band gap (B3LYP): none, so it is a metal."]}, "run_times": {"this_calculation": ["The learned potential PET-OMat, first guess at the structure, which DFT may not use (3 atoms): 9 s on 4 vCPUs (AMD EPYC).", "r²SCAN single point, 11 runs: from 6 s (3 atoms, 9×9×9 k-mesh, light settings) to 48 s (12 atoms, 216 k-points, spin-polarised, light settings) on 4 vCPUs (Intel Xeon), summing to 3.7 min.", "r²SCAN single point (6 atoms, 2,048 k-points, spin-polarised): 58 s on 16 vCPUs (Intel Xeon).", "r²SCAN relaxation (3 atoms, 9×9×9 k-mesh, spin-polarised, 4 steps): 16 s on 4 vCPUs (Intel Xeon).", "r²SCAN relaxation, 2 runs (spin-polarised): 9 s (3 atoms, 16×16×16 k-mesh, 4 steps) and 56 s (6 atoms, 2,048 k-points, 6 steps) on 16 vCPUs.", "r²SCAN single point (6 atoms, 432 k-points, spin-polarised, light settings): 91 s on 4 vCPUs (Intel Xeon).", "B3LYP single point, 5 runs (spin-polarised): from 35 s (3 atoms, 432 k-points) to 5.2 min (6 atoms, 216 k-points) on 16 vCPUs, summing to 11 min.", "B3LYP single point, with its SCF unconverged, 2 runs (6 atoms, 216 k-points, spin-polarised): 25 to 68 s each on 16 vCPUs (AMD EPYC).", "B3LYP relaxation, 2 runs (spin-polarised): 5.4 min (3 atoms, 432 k-points, 4 steps) and 14 min (6 atoms, 216 k-points, 6 steps) on 16 vCPUs.", "Together these used 9.4 vCPU-hours."]}}